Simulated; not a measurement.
{"formula": "SrSc2O4", "space_group": "Pnma", "property": "point defect", "of": {"defect": "interstitial Sc"}, "method": {"name": "HSE06 supercell at one k-point, with the atoms held where r²SCAN left them after a search in PBEsol, and corrected for its size", "program": "VASP 6.6.1, with our DFT code for the band gap and the permittivities, and pydefect 0.10.1 for the correction"}, "notes": ["Charges from +3 to −1 were calculated, in a supercell of 84 atoms whose images lie 9.6 Å apart. There, at one mean-value k-point, away from Γ, VASP relaxed 17 defect structures with PBEsol, and then, with r²SCAN, the best at each charge that the defect held. A relaxation stops, often at its first step in the second functional, once it is predicted to gain under 4 meV more in the first or 8 meV in the second, and that gain is counted. One that runs out of steps may have up to 50 meV left. The size correction (after Kumagai and Oba) uses a static permittivity of 16 to 21 by axis.", "VASP then ran HSE06 on four of the defect's structures and on the perfect cell, with the atoms held. Those are the states that were stable in r²SCAN or might become so, with any other spin that lay lowest in PBEsol but that neither of the two could hold, and the hybrid hasn't tested any other charge. The valence-band top is the perfect cell's highest level, moved by r²SCAN's step from its k-point to the true top, and the gap of 5.2 eV is HSE06's by our DFT code.", "Where Sc has a partly filled d or f shell, its levels are less sure, since its structures and spins come from semilocal functionals, and a hybrid too can misplace such a shell.", "Each charge's spin was chosen at a k-point that splits degenerate levels, and in PBEsol unless another came close there, so a higher one may be the true one. Only its likeliest places were calculated, so a lower one may have been missed. Only the nearest neighbours are listed, so longer bonds may be left out.", "The remaining notes are on the crystal's structure and ground state.", "The gap in r²SCAN is typically 20 to 30% too narrow, by our tests."], "caution": "Some of these results are doubtful; see the notes after them.", "values": {"host_band_gap_eV": 5.15, "stable_charges": null, "transition_levels": [{"charges": "+3/+2", "above_valence_band_eV": 3.8, "below_conduction_band_eV": 1.36}, {"charges": "+2/0", "above_valence_band_eV": null, "below_conduction_band_eV": null}]}, "structure": {"cell": {"a": 9.696, "b": 3.186, "c": 11.295}, "sites": [["Sr", "4c", 0.2447, 0.25, 0.1537], ["Sc", "4c", 0.0697, 0.25, 0.39], ["Sc", "4c", 0.0787, 0.25, 0.8939], ["O", "4c", 0.0745, 0.25, 0.5737], ["O", "4c", 0.2925, 0.25, 0.8403], ["O", "4c", 0.3835, 0.25, 0.5205], ["O", "4c", 0.4782, 0.25, 0.2834]], "relaxed_in": "r²SCAN", "starting_structure": "a calculated one from the Alexandria database"}, "ground_state": {"method": "r²SCAN", "program": "our DFT code", "energy_above_hull_meV_per_atom": 0, "magnetic_order": "none"}, "notes_on_the_results": {"notes": ["At a charge of +1 it was run only without spin, between two states that have spin. So a lower state there may have been missed, and the level that skips it isn't settled.", "As the Fermi level rises through the gap, the defect's charge seems to go from +3 to +2, then 0. (+3/+2) lies 3.80 eV above the valence-band top and 1.36 eV below the conduction-band bottom. (+2/0) isn't settled, and came out 4.78 eV above the valence-band top and 0.37 eV below the conduction-band bottom. It takes more than one electron at once, but there the charge +1 lies 0.05 eV higher, so near that a negative U isn't shown. No negative state was found to be stable in the gap.", "Counting from the valence-band top, the study from r²SCAN's energies, in the same gap, has (+3/+2) at 3.70 eV; (+2/+1) at 4.59 eV; (+1/0) at 4.68 eV.", "At a charge of +3, it has 5 O at 1.90 to 2.23 Å. At a charge of +2, with one unpaired electron and 90% of the atoms' spin on two Sc, it has 5 O at 1.93 to 2.31 Å, and one Sc atom has moved 0.8 Å away from it. At a charge of 0, with three unpaired electrons and 79% of the atoms' spin on four Sc, it has 4 O at 1.93 to 2.05 Å, and one Sc atom has moved 1.0 Å away from it.", "HSE06 often makes so wide a gap too narrow, by a few tenths of an eV or, in the widest, by over 2 eV, so levels may lie further from one edge or both than is given, and one just inside the true gap may be missed.", "The remaining notes are on the crystal's structure and ground state.", "Only estimates put some other structures of this formula higher, so one may still be lower. They rest partly on a stored DFT result in ABINIT's r²SCAN, shifted by a fit to the scale of our DFT code's r²SCAN, and partly on a structure that a learned potential relaxed, and DFT didn't."], "on_the_method": {"known_error": "This sort of defect wasn't checked systematically, but donors' levels deeper than 0.1 eV were 0.3 eV from measured ones on average, and anion vacancies' 0.5 eV."}}, "run_times": {"this_property": ["Our DFT code, r²SCAN single point (28 atoms, 24 k-points): 12 s on 4 vCPUs (AMD EPYC).", "Our DFT code, HSE06 single point with band energies (28 atoms, 24 k-points, bands at 1 k-point): 1.9 min on 16 vCPUs (AMD EPYC).", "Our DFT code, r²SCAN single point with band energies (28 atoms, 81 k-points, bands at 4 k-points): 7 s on 16 vCPUs (AMD EPYC).", "Our DFT code, r²SCAN DFPT Γ-point phonons, permittivity and Born charges with their ground state (28 atoms, 24 k-points, further k-points of its own for the field's response): 60 s on 16 vCPUs (AMD EPYC).", "pydefect, finite-size charge corrections, 21 runs: 2 to 4 s each on 4 vCPUs (AMD EPYC), summing to 56 s.", "Its runs, timed or not, include those on the perfect crystal, and the semilocal search for the defect's structures."]}}